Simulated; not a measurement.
{"formula": "RbKAgF6", "space_group": "Cm", "property": "lattice thermal conductivity", "of": {"temperature_K": 300}, "method": {"name": "the phonons' Boltzmann equation with three-phonon, four-phonon and isotope scattering but none by spins, and wave-like tunnelling between branches, on forces from r²SCAN", "program": "The DFT code, phono3py 4.13 and FourPhonon 1.3, with our own scripts for the force constants", "known_error": "In our test of r²SCAN near 300 K on 7 crystals with such strongly damped phonons, it was typically a factor of 1.4 from the measured value, and mostly too low. None of those was a metal or a magnet, or held hydrogen."}, "notes": ["Rb and K are ordered here on sites with like surroundings, over which a real sample may mix them at random. The conductivity is the ordered model's. Scattering by disorder is left out, so the disordered alloy's may be several times lower, above all where it mixes unlike masses.", "The conductivity is a mean over directions, for the perfect lattice as it is at 0 K, whether or not that survives to this temperature.", "The force constants were fitted to the forces in 78 randomly displaced supercells, with Born charges found by perturbation theory with PBEsol+U, on the crystal as relaxed in that, with a U of 5 eV on Ag.", "The forces are those of the antiferromagnetic state that was calculated, at 0 K. Heat that the spins carry is left out, and so is their scattering of phonons. That scattering would lower the lattice's part, above all where the spins are disordered. In our test at 300 K, MnF₂, MnO and MnTe, and NiO and Fe₂O₃ with a U, came out at 0.7 to 1.4 times their measured conductivities, but Cr₂O₃ at 3.4 times.", "The strongest bonds set the cubic forces' share, which says little of a loosely held atom.", "The carriers' medians are weighted by the heat that each mode carries, and that of the free path needn't be the product of the other two. These medians follow whichever modes still carry the heat, so more scattering can raise them.", "Branches are counted from the lowest at each wavevector.", "The phonons' mesh has 1,170 wavevectors, and a listed mode's share of the heat is that of all its equivalent wavevectors together. The modes nearest Γ also stand for the longer waves that the mesh misses, so their shares, and those of the lowest frequencies, depend on the mesh. The four-phonon rates are sampled at random, so the lifetime and share of a mode that is scattered mostly that way can be far off.", "Tunnelling between branches is in the conductivity, and is left out of the shares of the heat and of the medians.", "An element's sites are numbered in the order in which the structure lists them.", "The heat capacity and the diffusivity too are the vibrations' alone.", "Wavevectors q are in the reciprocal axes of the conventional cell.", "The remaining notes are on the crystal's structure and ground state.", "r²SCAN can choose the wrong magnetic order, or give one to a crystal that really has none."], "caution": "Some of these results are doubtful; see the notes after them.", "values": {"conductivity_W_per_m_K": 0.87, "conductivity_by_axis_W_per_m_K": {"a": 0.93, "b": 0.98, "c": 0.69}, "principal_conductivities_W_per_m_K": [0.67, 0.96, 0.98], "isotopically_pure_conductivity_W_per_m_K": 0.87, "conductivity_in_100_nm_grains_W_per_m_K": 0.79, "conductivity_by_axis_within_one_100_nm_grain_W_per_m_K": {"a": 0.84, "b": 0.9, "c": 0.64}, "frequency_below_which_heat_is_carried_in_100_nm_grains_cm-1": {"50%": 46, "90%": 122}, "percent_of_heat_by_the_lowest_three_branches_in_100_nm_grains": 83, "lattice_thermal_diffusivity_mm2_per_s": 0.37, "isochoric_heat_capacity_MJ_per_m3_K": 2.35, "heat_carriers": {"median_free_path_nm": 6.2, "median_speed_km_per_s": 1.8, "median_lifetime_ps": 3.4, "percent_of_heat_capacity_that_carries_half_the_heat": 1.2}, "frequency_below_which_heat_is_carried_cm-1": {"50%": 43, "90%": 108}, "percent_of_heat_by_frequency_cm-1": {"0 to 25": 21, "25 to 50": 41, "50 to 75": 24, "75 to 100": 4, "100 to 125": 2, "125 to 150": 0, "150 to 175": 0, "175 to 200": 1, "200 to 225": 0, "225 to 250": 2, "over 250": 5}, "percent_of_heat_by_branch": {"1": 23, "2": 30, "3": 32, "4": 2, "5": 1, "6": 1, "7 to 27": 12}, "modes_that_carry_the_most_heat": [{"branch": 3, "at": "q = (1/5, 1/9, 0)", "equivalent_wavevectors": 4, "frequency_cm-1": 33, "speed_km_per_s": 3.6, "lifetime_ps": 8.0, "percent_of_heat": 2.5}, {"branch": 3, "at": "q = (1/5, 0, 0)", "equivalent_wavevectors": 2, "frequency_cm-1": 24, "speed_km_per_s": 3.6, "lifetime_ps": 12, "percent_of_heat": 2.4}, {"branch": 3, "at": "q = (0, 1/9, 0)", "equivalent_wavevectors": 2, "frequency_cm-1": 24, "speed_km_per_s": 3.6, "lifetime_ps": 11, "percent_of_heat": 2.1}, {"branch": 3, "at": "q = (0, 1/9, 1/13)", "equivalent_wavevectors": 4, "frequency_cm-1": 28, "speed_km_per_s": 3.4, "lifetime_ps": 7.8, "percent_of_heat": 2.1}, {"branch": 3, "at": "q = (0, 0, 1/13)", "equivalent_wavevectors": 2, "frequency_cm-1": 18, "speed_km_per_s": 2.9, "lifetime_ps": 15, "percent_of_heat": 1.5}, {"branch": 3, "at": "q = (1/5, 1/9, 1/13)", "equivalent_wavevectors": 4, "frequency_cm-1": 39, "speed_km_per_s": 3.4, "lifetime_ps": 5.9, "percent_of_heat": 1.4}, {"branch": 2, "at": "q = (1/5, 0, 0)", "equivalent_wavevectors": 2, "frequency_cm-1": 14, "speed_km_per_s": 2.1, "lifetime_ps": 17, "percent_of_heat": 1.1}, {"branch": 3, "at": "q = (1/5, 1/9, −1/13)", "equivalent_wavevectors": 4, "frequency_cm-1": 33, "speed_km_per_s": 3.1, "lifetime_ps": 5.2, "percent_of_heat": 1.1}], "heat_capacity_weighted_anharmonic_linewidth_percent_of_frequency": 6.9, "that_linewidth_without_four_phonon_scattering_percent": 4.2, "cubic_forces_at_classical_thermal_displacements_percent_of_harmonic": 23, "four_phonon_percent_of_heat_carrying_phonons_scattering": 19, "tunnelling_percent_of_conductivity": 21}, "structure": {"cell": {"a": 10.416, "b": 5.764, "c": 4.718, "beta": 90.13}, "sites": [["Rb", "2a", 0, 0, 0], ["K", "2a", 0.3441, 0, 0.5614], ["Ag", "2a", 0.6709, 0, 0.2842], ["F", "2a", 0.4946, 0, 0.0638], ["F", "2a", 0.844, 0, 0.5115], ["F", "4b", 0.0966, 0.259, 0.5138], ["F", "4b", 0.2466, 0.2573, 0.0585]], "relaxed_in": "r²SCAN", "starting_structure": "a calculated one from the Alexandria database"}, "ground_state": {"method": "r²SCAN", "program": "dft", "energy_above_hull_meV_per_atom": 4, "magnetic_order": "antiferromagnetic"}, "notes_on_the_results": {"notes": ["The direction of the lowest principal value lies 18° from c.", "The conductivity would be 26% higher without four-phonon scattering, and unchanged in the relaxation-time approximation.", "Our own correction for the longest sound waves, which phono3py's mesh samples poorly, gives 8% of the conductivity.", "The grains' walls are taken to scatter every phonon. The conductivity in grains includes 0.19 W/(m K) of tunnelling, which was calculated again with the walls' scattering added to the modes' widths. The values by axis within one grain include tunnelling.", "Tunnelling isn't calculated again for the mean values without four-phonon scattering and with one isotope of each element, but is held at 0.19 W/(m K).", "By the fitted force constants, the lowest optical mode at Γ is 66 cm⁻¹, with 98% of its kinetic energy on F (55% on F3 and 43% on F4); and the lowest mode of the waves that double the cell, at q = (1/2, 1/2, 0), is 45 cm⁻¹, moving the atoms mostly along c, with 43% of its kinetic energy on Ag, 42% on F (16% on F4 and 13% on F3) and 11% on Rb. A mode can be low because its atoms are heavy, so these shares needn't show which atom is held most loosely.", "At 300 K its phonons are strongly damped. Heat then also shifts their frequencies, which is left out, and can change the value by a third or more.", "A separate calculation of its harmonic spectrum, by frozen waves, found no imaginary mode at its own wavevectors.", "The remaining notes are on the crystal's structure and ground state.", "Without a U, the gap in r²SCAN of a compound with moments on an open d shell can be several times too narrow."]}, "run_times": {"this_property": ["Drawing of randomly displaced supercells: 2 s on 4 vCPUs (AMD EPYC).", "r²SCAN single point, 82 runs (spin-polarised): from 14 s (54 atoms, 12 k-points) to 2.5 min (72 atoms, 12 k-points) on 16 vCPUs, summing to 63 min.", "PBEsol+U single point, 4 runs (18 atoms, spin-polarised): from 10 s (16 k-points, light settings) to 18 s (36 k-points) on 4 vCPUs, summing to 56 s.", "PBEsol+U single point, 2 runs (18 atoms, spin-polarised): 15 s (128 k-points) and 24 s (140 k-points) on 16 vCPUs (Intel Xeon).", "PBEsol+U search for the lowest filling of the orbitals, 2 runs (18 atoms, 8 k-points, spin-polarised, light settings): 7 to 10 s each on 4 vCPUs (Intel Xeon).", "PBEsol+U relaxation (18 atoms, 64 k-points, spin-polarised, 8 steps): 32 s on 16 vCPUs (Intel Xeon).", "PBEsol+U single point with band energies, 3 runs (18 atoms, 140 k-points, spin-polarised): from 13 s (bands at 40 k-points) to 76 s (bands at 151 k-points) on 16 vCPUs, summing to 1.8 min.", "PBEsol+U DFPT permittivity and Born charges with their ground state (18 atoms, 80 k-points, 320-point k-mesh for the field's response in a reduced basis, spin-polarised): 5.1 min on 16 vCPUs (Intel Xeon).", "phono3py and FourPhonon, phonon Boltzmann transport with three-phonon scattering and randomly sampled four-phonon processes, after a fit of force constants to given forces (9 atoms, 1,170 three-phonon q-points): 5.4 min on 16 vCPUs (Intel Xeon).", "Together these used 20 vCPU-hours."]}}